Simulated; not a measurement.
{"series": "Binding of L, with a charge of −2, to give Au(III) with 2 × L, at a net charge of −1", "what_changes": "the ligand L", "about": "These values are gathered from the members' own records, and the series may have further members that aren't given here. A pair of members is compared in the methods that have both. The methods disagree on it if two put it in opposite orders, each by more than any stated margin, and it's otherwise too close to tell if one is within that margin. Signs are counted likewise. A percentage is null where the mean size is within the margin. Agreement between methods doesn't show that they're right.", "quantities": [{"quantity": "log₁₀ K of binding, with 12 outer waters", "methods_and_checks": ["Single points in def2-TZVPD and SMD water, with any CCSD(T) in a local approximation (DLPNO) and near its basis limit, on B3LYP-D4's structures and vibrations of the lowest forms that a learned potential proposed, at 25 °C. Any CCSD(T) has ωB97M-V's outer waters. All methods share their arrangements, which scatter by about 6 kJ/mol a solute, so small differences between members may be chance. Against 553 binding constants that were measured, or follow from measured constants, ωB97M-V's values with 12 outer waters were 2.5 powers of ten off on average (50% of their mean size), with a mean error of +1.8. The other methods' average misses were: PBE0-D3(BJ) 3.3, r²SCAN-D4 2.9, CCSD(T) 2.5 (on 131). Between like-charged cases that differ only in the ion or the ligand, the 2741 changes were off by 67% of their measured mean size, and 92% of the 1754 of a power of ten or more had the right sign. Within one oxidation state, the 2708 changes were off by 67% of their measured mean size, and 92% of the 1736 of a power of ten or more had the right sign. The check of ωB97M-V, whose marks were 2 powers of ten, 50% and 85%, was missed."], "members": [{"member": "malonate, as C₃H₂O₄²⁻", "note": "[Au(C₃H₃O₄)(OH)(H₂O)₂]⁺ + C₃H₂O₄²⁻ ⇌ [Au(C₃H₂O₄)₂]⁻ + 3 H₂O.", "ωB97M-V": 7.4, "PBE0-D3(BJ)": 6.7, "r²SCAN-D4": 6.1, "CCSD(T)": 10.1}, {"member": "oxalate, as C₂O₄²⁻", "note": "[Au(C₂O₄)(H₂O)₂]⁺ + C₂O₄²⁻ ⇌ [Au(C₂O₄)₂]⁻ + 2 H₂O.", "ωB97M-V": 8.8, "PBE0-D3(BJ)": 6.2, "r²SCAN-D4": 7.3, "CCSD(T)": 9.4}, {"member": "sulfate, as SO₄²⁻", "note": "[Au(SO₄)(H₂O)₃]⁺ + SO₄²⁻ ⇌ [Au(SO₄)₂(H₂O)₂]⁻ + H₂O.", "ωB97M-V": 0.2, "PBE0-D3(BJ)": 0.6, "r²SCAN-D4": -0.2}], "agreement": {"margin": 0.5, "all methods": {"on_each_member's_sign": {"agree": 2, "disagree": 0, "too_close_to_tell": 1}, "on_each_pair's_order": {"agree": 2, "disagree": 1}}, "PBE0-D3(BJ) against ωB97M-V": {"on_each_member's_sign": {"agree": 2, "disagree": 0, "too_close_to_tell": 1}, "on_each_pair's_order": {"agree": 2, "disagree": 0, "too_close_to_tell": 1}, "mean_difference": -0.967, "mean_absolute_difference_as_percent_of_the_mean_size": 22.6, "mean_absolute_difference_in_changes_between_members_as_percent_of_their_mean_size": 34.9}, "r²SCAN-D4 against ωB97M-V": {"on_each_member's_sign": {"agree": 2, "disagree": 0, "too_close_to_tell": 1}, "on_each_pair's_order": {"agree": 3, "disagree": 0}, "mean_difference": -1.07, "mean_absolute_difference_as_percent_of_the_mean_size": 19.5, "mean_absolute_difference_in_changes_between_members_as_percent_of_their_mean_size": 12.8}, "CCSD(T) against ωB97M-V": {"on_each_member's_sign": {"agree": 2, "disagree": 0}, "on_each_pair's_order": {"agree": 0, "disagree": 1}, "mean_difference": 1.65, "mean_absolute_difference_as_percent_of_the_mean_size": 20.4, "mean_absolute_difference_in_changes_between_members_as_percent_of_their_mean_size": 150.0}}}, {"quantity": "log₁₀ K of binding, with no outer waters", "methods_and_checks": ["Single points in def2-TZVPD and SMD water, with any CCSD(T) in a local approximation (DLPNO) and near its basis limit, on B3LYP-D4's structures and vibrations of the lowest forms that a learned potential proposed, at 25 °C. Each species' form was chosen by ωB97M-V, allowing for outer waters, and so needn't be its lowest without them, or in another method. Against 553 binding constants that were measured, or follow from measured constants, ωB97M-V's values with no outer waters were 9.3 powers of ten off on average (185% of their mean size), with a mean error of +9.3. The other methods' average misses were: PBE0-D3(BJ) 10.0, r²SCAN-D4 10.1, LC-ωPBE-D3(BJ) 10.4, CCSD(T) 9.1 (on 188). Between like-charged cases that differ only in the ion or the ligand, the 2741 changes were off by 121% of their measured mean size, and 93% of the 1754 of a power of ten or more had the right sign. Within one oxidation state, the 2708 changes were off by 120% of their measured mean size, and 93% of the 1736 of a power of ten or more had the right sign. The check of ωB97M-V, whose marks were 2 powers of ten, 50% and 85%, was missed."], "members": [{"member": "malonate, as C₃H₂O₄²⁻", "note": "[Au(C₃H₃O₄)(OH)(H₂O)₂]⁺ + C₃H₂O₄²⁻ ⇌ [Au(C₃H₂O₄)₂]⁻ + 3 H₂O.", "ωB97M-V": 28.2, "PBE0-D3(BJ)": 30.3, "r²SCAN-D4": 31.5, "LC-ωPBE-D3(BJ)": 29.9, "CCSD(T)": 30.9}, {"member": "oxalate, as C₂O₄²⁻", "note": "[Au(C₂O₄)(H₂O)₂]⁺ + C₂O₄²⁻ ⇌ [Au(C₂O₄)₂]⁻ + 2 H₂O.", "ωB97M-V": 28.3, "PBE0-D3(BJ)": 29.4, "r²SCAN-D4": 30.3, "LC-ωPBE-D3(BJ)": 28.9, "CCSD(T)": 29.0}, {"member": "sulfate, as SO₄²⁻", "note": "[Au(HSO₄)(OH)(H₂O)₂]⁺ + SO₄²⁻ ⇌ [Au(SO₄)₂(H₂O)₂]⁻ + H₂O.", "ωB97M-V": 17.9, "PBE0-D3(BJ)": 20.1, "r²SCAN-D4": 21.6, "LC-ωPBE-D3(BJ)": 18.3, "CCSD(T)": 19.4}], "agreement": {"margin": 0.5, "all methods": {"on_each_member's_sign": {"agree": 3, "disagree": 0}, "on_each_pair's_order": {"agree": 2, "disagree": 0, "too_close_to_tell": 1}}, "PBE0-D3(BJ) against ωB97M-V": {"on_each_member's_sign": {"agree": 3, "disagree": 0}, "on_each_pair's_order": {"agree": 2, "disagree": 0, "too_close_to_tell": 1}, "mean_difference": 1.8, "mean_absolute_difference_as_percent_of_the_mean_size": 7.3, "mean_absolute_difference_in_changes_between_members_as_percent_of_their_mean_size": 10.6}, "r²SCAN-D4 against ωB97M-V": {"on_each_member's_sign": {"agree": 3, "disagree": 0}, "on_each_pair's_order": {"agree": 2, "disagree": 0, "too_close_to_tell": 1}, "mean_difference": 3.0, "mean_absolute_difference_as_percent_of_the_mean_size": 12.1, "mean_absolute_difference_in_changes_between_members_as_percent_of_their_mean_size": 16.3}, "LC-ωPBE-D3(BJ) against ωB97M-V": {"on_each_member's_sign": {"agree": 3, "disagree": 0}, "on_each_pair's_order": {"agree": 2, "disagree": 0, "too_close_to_tell": 1}, "mean_difference": 0.9, "mean_absolute_difference_as_percent_of_the_mean_size": 3.6, "mean_absolute_difference_in_changes_between_members_as_percent_of_their_mean_size": 12.5}, "CCSD(T) against ωB97M-V": {"on_each_member's_sign": {"agree": 3, "disagree": 0}, "on_each_pair's_order": {"agree": 2, "disagree": 0, "too_close_to_tell": 1}, "mean_difference": 1.63, "mean_absolute_difference_as_percent_of_the_mean_size": 6.6, "mean_absolute_difference_in_changes_between_members_as_percent_of_their_mean_size": 19.2}}}, {"quantity": "the product's shortest bond from the centre to that ligand, in Å", "methods_and_checks": ["B3LYP-D4 in C-PCM water, with no outer waters. Each species' form was chosen by ωB97M-V, allowing for outer waters, and so needn't be its lowest without them, or in another method."], "members": [{"member": "malonate, as C₃H₂O₄²⁻", "note": "In [Au(C₃H₂O₄)₂]⁻.", "B3LYP-D4": 2.0}, {"member": "oxalate, as C₂O₄²⁻", "note": "In [Au(C₂O₄)₂]⁻.", "B3LYP-D4": 2.007}, {"member": "sulfate, as SO₄²⁻", "note": "In [Au(SO₄)₂(H₂O)₂]⁻.", "B3LYP-D4": 1.989}]}]}